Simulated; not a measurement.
{"formula": "MgCo2V2O8", "space_group": "C2/m", "property": "refractive index and optical absorption", "method": {"name": "r²SCAN+U by independent particles, moved to HSE06's gap, without excitons, local fields, phonons or spin–orbit coupling", "program": "dft", "known_error": "We have no test on magnets, and in our tests on 54 other crystals with direct gaps over 1.2 eV, it missed the refractive index measured below the gap by 3% on average."}, "notes": ["In a magnet one shift for all transitions is crude, and those within an ion's own shell, which colour many such crystals, are missing.", "The onsets share the error of HSE06's gap. In our tests on 44 magnetic insulators of 3d metals, HSE06 missed the measured gap, mostly an edge of absorption, by 0.7 eV on average, and was usually too wide.", "The remaining notes are on the crystal's structure and ground state.", "In our tests on oxides, the gap in r²SCAN with a U missed measured ones by 0.5 eV on average, and was about as often too wide as too narrow.", "r²SCAN+U can choose the wrong magnetic order, or give one to a crystal that really has none."], "caution": "The crystal's structure or ground state is in some doubt; see the notes after the results.", "structure": {"cell": {"a": 9.871, "b": 5.962, "c": 5.778, "beta": 122.76}, "sites": [["Mg", "2a", 0, 0, 0], ["Co", "4f", 0.25, 0.25, 0.5], ["V", "4i", 0.3771, 0, 0.1237], ["O", "4i", 0.2453, 0, 0.2503], ["O", "4i", 0.2647, 0, 0.7725], ["O", "8j", 0.0044, 0.2675, 0.7639]], "relaxed_in": "r²SCAN+U (U = 2.3 eV on Co and 1 eV on V)", "starting_structure": "a calculated one from the Materials Project"}, "values": {"refractive_index_at_long_wavelengths": 2.16, "electronic_permittivity": 4.68, "refractive_index_at_589_nm": 2.25, "refractive_index_at_589_nm_by_polarisation": {"at 7° from a": 2.2, "along b": 2.23, "nearly perpendicular to the ab plane": 2.32}, "birefringence_at_long_wavelengths": 0.105, "birefringence_at_589_nm": 0.117, "abbe_number": 18, "onset_of_direct_absorption_at_1_per_μm_eV": 3.74, "onset_above_band_gap_eV": 0.07, "onset_of_direct_absorption_at_10_per_μm_eV": 3.86, "direct_absorption_at_589_nm_per_μm": 0, "efficiency_of_an_ideal_solar_cell_0.5_μm_thick_by_direct_absorption_percent": 0.4}, "ground_state": {"method": "r²SCAN+U", "program": "dft", "energy_above_hull_meV_per_atom": 19, "magnetic_order": "antiferromagnetic"}, "notes_on_the_results": {"notes": ["Every transition is moved up by 0.91 eV, which makes the least direct gap 3.73 eV, as in HSE06. The band gap in HSE06 is 3.66 eV, and without phonons nothing is absorbed between the two.", "The transition across r²SCAN+U's least direct gap is weak: its Kane energy 2|p|²/m is 0.02 eV, as a mean over polarisations. No transition at that point up to 3.0 eV higher has a mean Kane energy of 1 eV.", "Some polarisation reaches 1 per μm at 3.73 eV, and at 3.84 eV all of them do, a spread of 0.11 eV. The first polarisation lies at 50° from c and the last at 13° from a, 86° apart.", "Up to 11 eV, the mean ε₂, smoothed, has peaks of 2.8 at 4.2 eV, 6.4 at 5.6 eV and 5.7 at 8.5 eV.", "The remaining notes are on the crystal's structure and ground state.", "Learned potentials relaxed some other structures of this formula and put them higher, and DFT didn't calculate them, so one may still be lower."]}, "run_times": {"this_property": ["HSE06 single point with band energies (26 atoms, 30 k-points, bands at 10 k-points, spin-polarised): 2.1 min on 16 vCPUs (AMD EPYC).", "r²SCAN+U single point with independent-particle optics, 2 runs (26 atoms, 150 k-points, spin-polarised): 2.3 min (1 k-point for the optics, 78 empty bands) and 65 min (107 empty bands) on 16 vCPUs (AMD EPYC).", "Together these used 19 vCPU-hours."]}}